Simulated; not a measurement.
{"series": "on hydroxylated hexagonal La₂O₃(0001), with 10.0 OH per nm²: Zr(NEtMe)₄ loses one NEtMe after another, the first as it arrives from the gas", "what_changes": "the number of ligands already lost", "about": "These values are gathered from the members' own records, and the series may have further members that aren't given here. A pair of members is compared in the methods that have both. The methods disagree on it if two put it in opposite orders, each by more than any stated margin, and it's otherwise too close to tell if one is within that margin. Signs are counted likewise. A percentage is null where the mean size is within the margin. Agreement between methods doesn't show that they're right.", "quantities": [{"quantity": "the barrier from the lowest earlier minimum on the surface to the saddle, in eV", "methods_and_checks": ["Plane-wave PAW DFT on slabs in the DFT code, with no zero-point terms. A learned potential proposed the structures, r²SCAN+rVV10 converged them, and any other method is a single point on those. This sort of step missed our check against measurements. Against 4 measured apparent activation energies, of silanes with silica's OH and of water with Al–CH₃, with zero-point terms added, r²SCAN+rVV10 was off by 0.27 eV on average (31% of their mean size), and too low in 2. On the same structures the error was 0.26 eV (30%) in HSE06-D3(BJ), 0.28 eV (33%) in rev-vdW-DF2, 0.48 eV (56%) in RPBE. Of 5 differences over 0.3 eV between those cases, r²SCAN+rVV10 had the right sign in 3, and was off by 0.45 eV (55%) on average. One reference was measured in supercritical CO₂, and one is our slope through two measured rates. No barrier of a metal precursor, or on a nitride, was checked. As a rough test of energies, one molecule's ligand exchanges in r²SCAN+rVV10 released this share of a whole cycle's measured heat, which includes the film's condensation: 72% for Al₂O₃. RPBE has no dispersion term, so can put a state that dispersion binds, as it does a large adsorbed molecule, far too high. The methods' agreement is therefore also counted without it."], "members": [{"member": "0", "note": "Its own record lists a doubt.", "r²SCAN+rVV10": 0.21, "HSE06-D3(BJ)": 0.21, "rev-vdW-DF2": 0.19, "RPBE": 0.38, "ωB97M-V": 0.34}, {"member": "1", "r²SCAN+rVV10": 0.24, "HSE06-D3(BJ)": 0.26, "rev-vdW-DF2": 0.28, "RPBE": 0.47, "ωB97M-V": 0.28}], "agreement": {"margin": 0.03, "all methods but RPBE": {"on_each_member's_sign": {"agree": 2, "disagree": 0}, "on_each_pair's_order": {"agree": 0, "disagree": 1}}, "all methods": {"on_each_member's_sign": {"agree": 2, "disagree": 0}, "on_each_pair's_order": {"agree": 0, "disagree": 1}}, "HSE06-D3(BJ) against r²SCAN+rVV10": {"on_each_member's_sign": {"agree": 2, "disagree": 0}, "on_each_pair's_order": {"agree": 0, "disagree": 0, "too_close_to_tell": 1}, "mean_difference": 0.01, "mean_absolute_difference_as_percent_of_the_mean_size": 4.4, "mean_absolute_difference_in_changes_between_members_as_percent_of_their_mean_size": null}, "rev-vdW-DF2 against r²SCAN+rVV10": {"on_each_member's_sign": {"agree": 2, "disagree": 0}, "on_each_pair's_order": {"agree": 0, "disagree": 0, "too_close_to_tell": 1}, "mean_difference": 0.01, "mean_absolute_difference_as_percent_of_the_mean_size": 13.3, "mean_absolute_difference_in_changes_between_members_as_percent_of_their_mean_size": null}, "ωB97M-V against r²SCAN+rVV10": {"on_each_member's_sign": {"agree": 2, "disagree": 0}, "on_each_pair's_order": {"agree": 0, "disagree": 0, "too_close_to_tell": 1}, "mean_difference": 0.085, "mean_absolute_difference_as_percent_of_the_mean_size": 37.8, "mean_absolute_difference_in_changes_between_members_as_percent_of_their_mean_size": null}, "RPBE against r²SCAN+rVV10": {"on_each_member's_sign": {"agree": 2, "disagree": 0}, "on_each_pair's_order": {"agree": 0, "disagree": 0, "too_close_to_tell": 1}, "mean_difference": 0.2, "mean_absolute_difference_as_percent_of_the_mean_size": 88.9, "mean_absolute_difference_in_changes_between_members_as_percent_of_their_mean_size": null}}}, {"quantity": "the largest rise on the whole way from the reactants to the products, any desorption included, in eV", "methods_and_checks": ["Plane-wave PAW DFT on slabs in the DFT code, with no zero-point terms. A learned potential proposed the structures, r²SCAN+rVV10 converged them, and any other method is a single point on those. This sort of step missed our check against measurements. Against 4 measured apparent activation energies, of silanes with silica's OH and of water with Al–CH₃, with zero-point terms added, r²SCAN+rVV10 was off by 0.27 eV on average (31% of their mean size), and too low in 2. On the same structures the error was 0.26 eV (30%) in HSE06-D3(BJ), 0.28 eV (33%) in rev-vdW-DF2, 0.48 eV (56%) in RPBE. Of 5 differences over 0.3 eV between those cases, r²SCAN+rVV10 had the right sign in 3, and was off by 0.45 eV (55%) on average. One reference was measured in supercritical CO₂, and one is our slope through two measured rates. No barrier of a metal precursor, or on a nitride, was checked. As a rough test of energies, one molecule's ligand exchanges in r²SCAN+rVV10 released this share of a whole cycle's measured heat, which includes the film's condensation: 72% for Al₂O₃. RPBE has no dispersion term, so can put a state that dispersion binds, as it does a large adsorbed molecule, far too high. The methods' agreement is therefore also counted without it."], "members": [{"member": "0", "note": "Its own record lists a doubt.", "r²SCAN+rVV10": 0.21, "HSE06-D3(BJ)": 0.21, "rev-vdW-DF2": 0.19, "RPBE": 1.58, "ωB97M-V": 0.34}, {"member": "1", "r²SCAN+rVV10": 0.85, "HSE06-D3(BJ)": 0.82, "rev-vdW-DF2": 0.68, "RPBE": 0.47, "ωB97M-V": 0.95}], "agreement": {"margin": 0.03, "all methods but RPBE": {"on_each_member's_sign": {"agree": 2, "disagree": 0}, "on_each_pair's_order": {"agree": 1, "disagree": 0}}, "all methods": {"on_each_member's_sign": {"agree": 2, "disagree": 0}, "on_each_pair's_order": {"agree": 0, "disagree": 1}}, "HSE06-D3(BJ) against r²SCAN+rVV10": {"on_each_member's_sign": {"agree": 2, "disagree": 0}, "on_each_pair's_order": {"agree": 1, "disagree": 0}, "mean_difference": -0.015, "mean_absolute_difference_as_percent_of_the_mean_size": 2.8, "mean_absolute_difference_in_changes_between_members_as_percent_of_their_mean_size": 4.7}, "rev-vdW-DF2 against r²SCAN+rVV10": {"on_each_member's_sign": {"agree": 2, "disagree": 0}, "on_each_pair's_order": {"agree": 1, "disagree": 0}, "mean_difference": -0.095, "mean_absolute_difference_as_percent_of_the_mean_size": 17.9, "mean_absolute_difference_in_changes_between_members_as_percent_of_their_mean_size": 23.4}, "ωB97M-V against r²SCAN+rVV10": {"on_each_member's_sign": {"agree": 2, "disagree": 0}, "on_each_pair's_order": {"agree": 1, "disagree": 0}, "mean_difference": 0.115, "mean_absolute_difference_as_percent_of_the_mean_size": 21.7, "mean_absolute_difference_in_changes_between_members_as_percent_of_their_mean_size": 4.7}, "RPBE against r²SCAN+rVV10": {"on_each_member's_sign": {"agree": 2, "disagree": 0}, "on_each_pair's_order": {"agree": 0, "disagree": 1}, "mean_difference": 0.495, "mean_absolute_difference_as_percent_of_the_mean_size": 165.1, "mean_absolute_difference_in_changes_between_members_as_percent_of_their_mean_size": 273.4}}}, {"quantity": "the reaction energy, in eV", "methods_and_checks": ["Plane-wave PAW DFT on slabs in the DFT code, with no zero-point terms. A learned potential proposed the structures, r²SCAN+rVV10 converged them, and any other method is a single point on those. This sort of step missed our check against measurements. Against 4 measured apparent activation energies, of silanes with silica's OH and of water with Al–CH₃, with zero-point terms added, r²SCAN+rVV10 was off by 0.27 eV on average (31% of their mean size), and too low in 2. On the same structures the error was 0.26 eV (30%) in HSE06-D3(BJ), 0.28 eV (33%) in rev-vdW-DF2, 0.48 eV (56%) in RPBE. Of 5 differences over 0.3 eV between those cases, r²SCAN+rVV10 had the right sign in 3, and was off by 0.45 eV (55%) on average. One reference was measured in supercritical CO₂, and one is our slope through two measured rates. No barrier of a metal precursor, or on a nitride, was checked. As a rough test of energies, one molecule's ligand exchanges in r²SCAN+rVV10 released this share of a whole cycle's measured heat, which includes the film's condensation: 72% for Al₂O₃. RPBE has no dispersion term, so can put a state that dispersion binds, as it does a large adsorbed molecule, far too high. The methods' agreement is therefore also counted without it."], "members": [{"member": "0", "note": "Its own record lists a doubt.", "r²SCAN+rVV10": -2.48, "HSE06-D3(BJ)": -2.83, "rev-vdW-DF2": -2.2, "RPBE": -0.78, "ωB97M-V": -2.57}, {"member": "1", "note": "In RPBE another of its products lies lower.", "r²SCAN+rVV10": 0.22, "HSE06-D3(BJ)": 0.26, "rev-vdW-DF2": 0.11, "RPBE": -0.89, "ωB97M-V": 0.28}], "agreement": {"margin": 0.03, "all methods but RPBE": {"on_each_member's_sign": {"agree": 2, "disagree": 0}, "on_each_pair's_order": {"agree": 1, "disagree": 0}}, "all methods": {"on_each_member's_sign": {"agree": 1, "disagree": 1}, "on_each_pair's_order": {"agree": 0, "disagree": 1}}, "HSE06-D3(BJ) against r²SCAN+rVV10": {"on_each_member's_sign": {"agree": 2, "disagree": 0}, "on_each_pair's_order": {"agree": 1, "disagree": 0}, "mean_difference": -0.155, "mean_absolute_difference_as_percent_of_the_mean_size": 14.4, "mean_absolute_difference_in_changes_between_members_as_percent_of_their_mean_size": 14.4}, "rev-vdW-DF2 against r²SCAN+rVV10": {"on_each_member's_sign": {"agree": 2, "disagree": 0}, "on_each_pair's_order": {"agree": 1, "disagree": 0}, "mean_difference": 0.085, "mean_absolute_difference_as_percent_of_the_mean_size": 14.4, "mean_absolute_difference_in_changes_between_members_as_percent_of_their_mean_size": 14.4}, "ωB97M-V against r²SCAN+rVV10": {"on_each_member's_sign": {"agree": 2, "disagree": 0}, "on_each_pair's_order": {"agree": 1, "disagree": 0}, "mean_difference": -0.015, "mean_absolute_difference_as_percent_of_the_mean_size": 5.6, "mean_absolute_difference_in_changes_between_members_as_percent_of_their_mean_size": 5.6}, "RPBE against r²SCAN+rVV10": {"on_each_member's_sign": {"agree": 1, "disagree": 1}, "on_each_pair's_order": {"agree": 0, "disagree": 1}, "mean_difference": 0.295, "mean_absolute_difference_as_percent_of_the_mean_size": 104.1, "mean_absolute_difference_in_changes_between_members_as_percent_of_their_mean_size": 104.1}}}]}